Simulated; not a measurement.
{"formula": "B2CS", "space_group": "I-42d", "property": "Seebeck coefficient against doping and temperature", "of": {"carriers": "electrons"}, "method": {"name": "Boltzmann equation at a constant relaxation time, on r²SCAN's bands with spin–orbit coupling", "program": "The DFT code and BoltzTraP2 26.3.1", "known_error": "In our only tests with gaps over 1 eV in r²SCAN, on three oxides and TiCoSb, whose gaps reach 2.2 eV, it fell short of all 14 measured coefficients, typically by a third."}, "notes": ["BoltzTraP2 interpolated the bands from 301 k-points that symmetry leaves distinct, and misses further points near the edges by about 2 meV.", "Each mass is that of one parabolic band with as many electrons and the same conductivity or Seebeck coefficient.", "While one sign of carrier conducts, the coefficient depends on how the relaxation time changes with energy, and not on its length. The second set of values has scattering in proportion to the density of states, which in doped crystals missed measurements by more, nearly always falling short, and sometimes had the wrong sign.", "Doping only moves the Fermi level in the static crystal's bands, which is crude at 10²¹ per cm³. Phonon drag and polarons are left out, and whether the crystal can be so doped or so heated isn't calculated.", "The remaining notes are on the crystal's structure and ground state.", "The gap in r²SCAN is typically 20 to 30% too narrow, by our tests."], "caution": "Some of these results are doubtful; see the notes after them.", "values": {"net_doping_per_cm3": [1e+18, 1e+19, 1e+20, 1e+21], "seebeck_coefficient_microvolt_per_K": {"300 K": [-474, -278, -111, -27], "600 K": [-568, -371, -186, -54], "900 K": [-623, -426, -234, -80]}, "seebeck_coefficient_with_scattering_by_density_of_states_microvolt_per_K": {"300 K": [-431, -236, -64, -14], "600 K": [-512, -316, -133, -30], "900 K": [-567, -370, -182, -47]}, "seebeck_coefficient_by_axis_microvolt_per_K": {"a": {"300 K": [-474, -278, -110, -26], "600 K": [-567, -370, -185, -52], "900 K": [-622, -424, -233, -78]}, "c": {"300 K": [-470, -276, -115, -49], "600 K": [-589, -393, -215, -95], "900 K": [-672, -475, -288, -135]}}, "conductivity_over_relaxation_time_1e18_per_ohm_m_s": {"300 K": [0.075, 0.75, 7.1, 55], "600 K": [0.07, 0.69, 6.7, 55], "900 K": [0.065, 0.65, 6.3, 54]}, "conductivity_over_relaxation_time_by_axis_1e18_per_ohm_m_s": {"a": {"300 K": [0.11, 1.1, 10, 80], "600 K": [0.1, 1.0, 9.8, 78], "900 K": [0.095, 0.95, 9.2, 76]}, "c": {"300 K": [0.0049, 0.049, 0.46, 7.0], "600 K": [0.0048, 0.048, 0.48, 7.5], "900 K": [0.0053, 0.053, 0.55, 8.1]}}, "undoped_seebeck_coefficient_microvolt_per_K": {"900 K": -25}, "undoped_seebeck_coefficient_with_scattering_by_density_of_states_microvolt_per_K": {"900 K": -31}, "undoped_seebeck_coefficient_by_axis_microvolt_per_K": {"a": {"900 K": -227}, "c": {"900 K": 929}}, "undoped_conductivity_over_relaxation_time_1e18_per_ohm_m_s": {"900 K": 0.00045}, "undoped_conductivity_over_relaxation_time_by_axis_1e18_per_ohm_m_s": {"a": {"900 K": 0.00056}, "c": {"900 K": 0.00024}}, "undoped_carriers_of_each_sign_per_cm3": {"900 K": 3500000000000000.0}, "fermi_level_above_the_conduction_band_bottom_eV": {"300 K": [-0.08, -0.02, 0.08, 0.35], "600 K": [-0.22, -0.09, 0.05, 0.35], "900 K": [-0.37, -0.19, 0.0, 0.34]}, "conductivity_mass_in_electron_masses": {"300 K": [0.38, 0.38, 0.4, 0.51], "600 K": [0.4, 0.41, 0.42, 0.52], "900 K": [0.43, 0.43, 0.44, 0.53]}, "seebeck_mass_in_electron_masses": {"300 K": [0.86, 0.85, 0.88, 0.89], "600 K": [0.89, 0.89, 0.91, 0.91], "900 K": [0.91, 0.91, 0.92, 0.93]}, "highest_power_factor_over_relaxation_time_1e10_W_per_m_K2_s": {"300 K": 8.7, "600 K": 25, "900 K": 42}, "doping_at_that_power_factor_per_cm3": {"300 K": 1e+20, "600 K": 2e+20, "900 K": 3e+20}, "seebeck_coefficient_at_that_power_factor_microvolt_per_K": {"300 K": -96, "600 K": -136, "900 K": -146}, "with_a_coefficient_of_at_least_100_microvolt_per_K": {"highest_power_factor_over_relaxation_time_1e10_W_per_m_K2_s": {"300 K": 8.7}, "doping_at_that_power_factor_per_cm3": {"300 K": 1e+20}, "seebeck_coefficient_at_that_power_factor_microvolt_per_K": {"300 K": -101}}, "gap_of_these_bands_eV": 1.61}, "structure": {"cell": {"a": 4.149, "c": 8.201}, "sites": [["B", "8d", 0.1853, 0.25, 0.125], ["C", "4a", 0, 0, 0], ["S", "4b", 0, 0, 0.5]], "relaxed_in": "r²SCAN", "starting_structure": "a calculated one from the Alexandria database"}, "ground_state": {"method": "r²SCAN", "program": "dft", "energy_above_hull_meV_per_atom": 75, "magnetic_order": "none"}, "notes_on_the_results": {"notes": ["The bands have a gap of 1.61 eV, against a gap of 1.62 eV without spin–orbit coupling.", "Within 0.3 eV of their bottom, the conduction bands have minima at Γ (one valley) and at a point near k = (0, 0, 0.9) (2 valleys, 0.11 eV higher). Here k is in the reciprocal axes of the conventional cell. Valleys with a barrier of under 15 meV between them count as one.", "The undoped values hang on the gap, and the coefficient above all on the assumption that electrons and holes have the same relaxation time. At 900 K they hold only for a perfect crystal, since a real one's defects can outnumber so few carriers. At 300 and 600 K the gap is too wide for the sums to give them.", "The values without an axis are for grains of all orientations side by side. It can conduct under 5% as well along c as it does at best, so the coefficient there is of little use.", "The highest power factor is sought among the dopings of 10¹⁷ to 10²¹ per cm³ that give the coefficient the carriers' own sign, and leave the Fermi level within 0.5 eV of the gap. At 300 K its coefficient is under 100 μV/K in size, so the carriers' own conduction of heat would leave a poor thermoelectric."]}, "run_times": {"this_property": ["r²SCAN+SOC single point with band energies, 3 runs (8 atoms, 128 k-points): from 6 s (bands at 66 k-points) to 20 s (bands at 147 k-points) on 16 vCPUs (Intel Xeon), summing to 34 s.", "r²SCAN+SOC single point with band energies (8 atoms, 128 k-points, bands at 6 k-points): 12 s on 4 vCPUs (Intel Xeon).", "BoltzTraP2, band interpolation and Boltzmann transport (8 atoms, 14 bands, 301 irreducible k-points): 26 s on 4 vCPUs (AMD EPYC).", "BoltzTraP2, band interpolation and search for valleys (8 atoms, 14 bands, 301 irreducible k-points): 23 s on 4 vCPUs (AMD EPYC).", "Together these used 13 vCPU-minutes."]}}